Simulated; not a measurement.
{"formula": "BaTe4O9", "space_group": "C2/c", "property": "point defect", "of": {"defect": "Sb on Te's site", "site": ["Te", "8f", 0.197, 0.0159, 0.4498]}, "method": {"name": "DD-RSH-CAM supercell at one k-point, with the atoms held where r²SCAN left them after a search in PBEsol, and corrected for its size", "program": "VASP 6.6.1, with our DFT code for the band gap and the permittivities, and pydefect 0.10.1 for the correction", "known_error": "Seventeen donors' levels were 0.19 eV from measured ones on average, but the six deeper than 0.1 eV were 0.4 off and the worst 1.7."}, "notes": ["VASP then ran DD-RSH-CAM on four of the defect's structures and on the perfect cell, with the atoms held. Those are the states that were stable in r²SCAN or might become so, and the hybrid hasn't tested any other charge. The valence-band top is the perfect cell's highest level, moved by r²SCAN's step from its k-point to the true top, and the gap of 5.4 eV is DD-RSH-CAM's by our DFT code. These values leave out spin–orbit coupling, which narrows the ground state's gap by 0.07 eV. DD-RSH-CAM's share of exact exchange falls from 100% at short range to 24% at long range, which is the inverse of the crystal's electronic permittivity, and is half way between at 0.4 Å.", "The exact exchange is cut off at 7.7 Å, the radius of a sphere of the supercell's volume, but the nearest images lie only 9.1 Å apart. A bond's or an ion's electrons spread over an Å or two, so they partly exchange with their own copies, which lowers the valence band, and can put a level in DD-RSH-CAM too high in the gap by perhaps 0.2 eV.", "The remaining notes are on the crystal's structure and ground state.", "The gap in r²SCAN is typically 20 to 30% too narrow, by our tests."], "caution": "Some of these results are doubtful; see the notes after them.", "values": {"stable_charges": null, "transition_levels": null}, "structure": {"cell": {"a": 19.693, "b": 4.55, "c": 23.294, "beta": 113.13}, "sites": [["Ba", "8f", 0.2089, 0.2174, 0.1596], ["Te", "8f", 0.0398, 0.323, 0.6528], ["Te", "8f", 0.0831, 0.348, 0.5086], ["Te", "8f", 0.1129, 0.1727, 0.2813], ["Te", "8f", 0.197, 0.0159, 0.4498], ["O", "8f", 0.0064, 0.4975, 0.0566], ["O", "8f", 0.0602, 0.2833, 0.1822], ["O", "8f", 0.0906, 0.2145, 0.746], ["O", "8f", 0.1128, 0.2611, 0.4349], ["O", "8f", 0.1261, 0.2633, 0.6412], ["O", "8f", 0.1361, 0.311, 0.0321], ["O", "8f", 0.1672, 0.0651, 0.8607], ["O", "8f", 0.203, 0.2355, 0.2763], ["O", "8f", 0.2383, 0.1782, 0.551]], "relaxed_in": "r²SCAN", "starting_structure": "a measured one from the Crystallography Open Database"}, "ground_state": {"method": "r²SCAN", "program": "our DFT code", "energy_above_hull_meV_per_atom": 0, "magnetic_order": "none"}, "notes_on_the_results": {"notes": ["Charges from +1 to −1 were calculated, in a supercell of 112 atoms whose images lie 9.1 Å apart. There, at one mean-value k-point, away from Γ, VASP relaxed eleven defect structures with PBEsol, and then, with r²SCAN, the best at each charge that the defect held. A relaxation stops, often at its first step in the second functional, once it is predicted to gain under 4 meV more in the first or 8 meV in the second, and that gain is counted. One that runs out of steps may have up to 50 meV left. The size correction (after Kumagai and Oba) uses a static permittivity of 10 to 32 by axis. Of three sites it is on the one that is lowest at a charge of −1, by 0.10 and 0.21 eV in PBEsol. Its other charges were started only there, and on another site its levels may differ. Of the four sites that Te has, only three were calculated.", "Its levels in DD-RSH-CAM aren't settled, since the exact exchange reaches too far for a supercell of this shape.", "Counting from the valence-band top, the study from r²SCAN's energies, in HSE06's gap of 4.3 eV, has (+1/−1) at 1.48 eV. That puts (+1/−1) 2.82 eV below HSE06's conduction-band bottom.", "These further numbers aren't settled. By DD-RSH-CAM's own states, at +1, 0 and −1, the metastable (0/−1) lies 1.94 eV above the valence-band top, and (+1/−1) lies 2.39 eV above the valence-band top."]}, "run_times": {"this_property": ["Our DFT code, r²SCAN DFPT permittivity and Born charges with their ground state (56 atoms, 12 k-points, further k-points of its own for the field's response): 67 s on 16 vCPUs (AMD EPYC).", "Our DFT code, RPA@r²SCAN dielectric matrix at one q-point with its ground state (56 atoms, 3 k-points, 4,004 empty bands, 100 eV screening cutoff): 11 min on 16 vCPUs (AMD EPYC).", "Our DFT code, DD-RSH-CAM single point (56 atoms, 12 k-points): 13 min on 32 vCPUs (AMD EPYC).", "Our DFT code, DD-RSH-CAM's screened stand-in single point with band energies (56 atoms, 12 k-points, bands at 3 k-points): 15 min on 32 vCPUs (AMD EPYC).", "Our DFT code, HSE06 single point with band energies (56 atoms, 12 k-points, bands at 3 k-points): 13 min on 32 vCPUs (AMD EPYC).", "Our DFT code, r²SCAN single point with band energies (56 atoms, 40 k-points, bands at 4 k-points): 27 s on 16 vCPUs (AMD EPYC).", "Our DFT code, r²SCAN DFPT Γ-point phonons, permittivity and Born charges with their ground state (56 atoms, 12 k-points, further k-points of its own for the field's response): 5.2 min on 16 vCPUs (AMD EPYC).", "pydefect, finite-size charge corrections, 20 runs: 2 to 8 s each on 4 vCPUs, summing to 70 s.", "Its runs, timed or not, include those on the perfect crystal, and the semilocal search for the defect's structures."]}}